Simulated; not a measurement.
{"formula": "MgMnPt2", "space_group": "Cmmm", "property": "magnetic ground state among collinear orders", "method": {"name": "r²SCAN", "program": "dft", "known_error": "On metals of V to Ni other than oxides and halides in our tests, it told rightly whether a magnet has a net moment or is an antiferromagnet in 82 of 96, made strong magnets' net moments 14% too large on average, and gave moments to 13 of 22 that have no magnetic order. Its competing phases and elements may have used any of our builds. Put on one zero, their energies agreed within 0.13 meV per atom in nine of ten, but about one magnetic run in fifty ended in another state."}, "notes": ["The moments are spins alone, and a site's is that within a sphere whose radius is about 0.4 of its atom's shortest bond.", "The values with spin–orbit coupling rest on a further run, with no atom moved and the spins started along c. All the others leave it out.", "Plain r²SCAN's moments in the antiferromagnetic metals that we tested were about right where the measured ones are large, but 1 to 2 μB too high where those are about 2 μB or less. Plain r²SCAN also gives moments, small or large, to many metals that have no magnetic order."], "caution": "Some of these results are doubtful; see the notes after them.", "structure": {"cell": {"a": 5.848, "b": 7.092, "c": 2.914}, "sites": [["Mg", "2a", 0, 0, 0], ["Mn", "2b", 0.5, 0, 0], ["Pt", "4f", 0.25, 0.25, 0.5]], "relaxed_in": "r²SCAN", "starting_structure": "a calculated one from the Alexandria database"}, "values": {"magnetic_order": "antiferromagnetic", "kind_of_order_is_decided_in_this_method": true, "net_moment_μB_per_formula_unit": 0.0, "site_moments_μB": {"Mn": [4.07, -4.07]}, "with_spin_orbit": {"sizes_of_spin_moments_μB": {"Mn": 4.05}}, "without_it_on_the_same_k_points": {"sizes_of_spin_moments_μB": {"Mn": 4.07}}, "list_of_orders": [{"order": "the ground state's order (spins opposed in all of the Mn–Mn pairs at 2.98 Å and none at 4.54 Å)", "energy_meV_per_magnetic_atom": -116}, {"order": "spins opposed in none of the Mn–Mn pairs at 2.98 Å and all at 4.54 Å", "energy_meV_per_magnetic_atom": -89}, {"order": "spins opposed in half of the Mn–Mn pairs at 2.98 Å and half at 4.54 Å", "energy_meV_per_magnetic_atom": -74}, {"order": "spins opposed in all of the Mn–Mn pairs at 2.98 Å and half at 4.54 Å", "energy_meV_per_magnetic_atom": -65}, {"order": "parallel spins", "energy_meV_per_magnetic_atom": 0}]}, "ground_state": {"method": "r²SCAN", "program": "dft", "energy_above_hull_meV_per_atom": 20}, "notes_on_the_results": {"notes": ["By their coarse meshes of k-points, the list's energies can be several meV off.", "Spins are opposed in all of the Mn–Mn pairs at 2.91 Å. The spins form alternating (001) layers, 2.9 Å apart.", "This is the lowest state found from nine collinear starts. The list's distances and energies, per Mn, are from rougher runs with fewer k-points, on the structure relaxed from parallel spins. With the two compared states relaxed and with the full k-points, this state lies 136 meV per Mn below parallel spins. The list leaves out further states, from −60 up."]}}